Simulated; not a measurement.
{"formula": "La4Ag3Sb8", "space_group": "I-42m", "property": "electric field gradients and quadrupole couplings", "method": {"name": "r²SCAN+rVV10", "program": "dft", "known_error": "In our tests on 74 crystals, 83 quadrupole couplings of various elements lay typically 10% from the measured ones, and within 25% four times in five, though small ones can be far off."}, "notes": ["The gradients are for atoms at rest. Vzz is the tensor's principal value of largest size. A coupling is the size of eQVzz/h, for the isotope's tabulated quadrupole moment Q (Stone, IAEA, INDC(NDS)-0833, 2021). A site's number counts its element's sites in the structure's order.", "Spin–orbit coupling is left out, which can move the gradients at and beside Sb. In our tests it moved some heavy elements' by next to nothing, and Bi's in Bi₂Se₃ by over half."], "caution": "Some of these results are doubtful; see the notes after them.", "values": {"sites": {"La": {"Vzz_1e21_V_per_m2": 3.79, "asymmetry": 0.42, "isotope": "139La", "quadrupole_coupling_size_MHz": 18.9, "highest_NQR_line_MHz": 3.97}, "Ag1": {"Vzz_1e21_V_per_m2": -0.14, "asymmetry": 0.0}, "Ag2": {"Vzz_1e21_V_per_m2": 0.13, "asymmetry": 0.1}, "Sb1": {"Vzz_1e21_V_per_m2": -41.8, "asymmetry": 0.0, "Vzz_axis": "along c", "isotope": "121Sb", "quadrupole_coupling_size_MHz": 549, "highest_NQR_line_MHz": 165}, "Sb2": {"Vzz_1e21_V_per_m2": -42.8, "asymmetry": 0.02, "Vzz_axis": "along c", "isotope": "121Sb", "quadrupole_coupling_size_MHz": 562, "highest_NQR_line_MHz": 169}, "Sb3": {"Vzz_1e21_V_per_m2": 16.0, "asymmetry": 0.41, "Vzz_axis": "at 53° to its shortest bond (to Ag)", "isotope": "121Sb", "quadrupole_coupling_size_MHz": 210, "highest_NQR_line_MHz": 61.0}}}, "structure": {"cell": {"a": 6.272, "c": 21.104}, "sites": [["La", "8i", 0.2477, 0.2477, 0.1269], ["Ag", "2a", 0, 0, 0], ["Ag", "4c", 0, 0.5, 0], ["Sb", "4d", 0, 0.5, 0.25], ["Sb", "4e", 0, 0, 0.2504], ["Sb", "8i", 0.2446, 0.2446, 0.4193]], "relaxed_in": "r²SCAN+rVV10", "starting_structure": "a calculated one, made by putting other elements into a structure from the Materials Project or the Crystallography Open Database and relaxing it with the learned potential PET-OMat"}, "ground_state": {"method": "r²SCAN+rVV10", "program": "dft", "energy_above_hull_meV_per_atom": 41, "magnetic_order": "none"}, "notes_on_the_results": {"notes": ["By Löwdin's projections, Sb1's p orbital along the axis of Vzz holds 1.38 electrons, and the two across it 0.99 each on average; Sb2's p orbital along the axis of Vzz holds 1.39 electrons, and the two across it 0.99 each on average; Sb3's p orbital along the axis of Vzz holds 1.23 electrons, and the two across it 1.30 each on average. These counts move charge from anions to cations, so they compare only between sites with like neighbours, and to about 0.03 electron. In our tests such counts followed large changes of a gradient, but not always those of about 10%.", "At La, Ag1 and Ag2, a coarser mesh of k-points may change the gradient by up to a quarter, or by 0.04 × 10²¹ V/m² where it is small."]}, "run_times": {"this_property": ["r²SCAN+rVV10 single point with electric field gradients, 2 runs (15 atoms): 14 s (243 k-points) and 67 s (512 k-points) on 16 vCPUs.", "r²SCAN+rVV10 single point (15 atoms, 243 k-points): 19 s on 16 vCPUs (AMD EPYC).", "Together these used 27 vCPU-minutes."]}}